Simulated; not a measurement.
{"formula": "SrAlIrO6", "space_group": "P312", "property": "magnetic ground state among collinear orders", "method": {"name": "r²SCAN", "program": "Our DFT code, and our DFT code for spin–orbit coupling, in r²SCAN's locally collinear form", "known_error": "On oxides and halides that come out as metals without a U in our tests, it told rightly whether a magnet has a net moment or is an antiferromagnet in 25 of 44, and gave moments to 32 of 38 that have no magnetic order. Its competing phases and elements may have used one too. Put on one zero, their energies agreed within 0.13 meV per atom in nine of ten, but about one magnetic run in fifty ended in another state."}, "notes": ["The moments are spins alone, and a site's is that within a sphere whose radius is about 0.4 of its atom's shortest bond. That holds only a third to three quarters of a 4d or 5d ion's spin.", "The values with spin–orbit coupling rest on a further run, with no atom moved and the spins started along c. All the others leave it out.", "Without a U, r²SCAN can turn an insulating oxide or halide with moments into a metal.", "The magnetic orders were compared without spin–orbit coupling, which is strong on Ir, and can change which is lowest.", "r²SCAN can give a metal moments that are too large, or that the real one lacks, and can choose the wrong order."], "caution": "Some of these results are doubtful; see the notes after them.", "structure": {"cell": {"a": 5.034, "c": 5.405}, "sites": [["Sr", "1a", 0, 0, 0], ["Al", "1d", "1/3", "2/3", 0.5], ["Ir", "1f", "2/3", "1/3", 0.5], ["O", "6l", 0.0004, 0.3786, 0.6941]], "relaxed_in": "r²SCAN", "starting_structure": "a calculated one from the Alexandria database"}, "values": {"magnetic_order": "antiferromagnetic", "kind_of_order_is_decided_in_this_method": true, "net_moment_μB_per_formula_unit": 0.0, "site_moments_μB": {"Ir": [0.7, -0.7], "O": [0.14, -0.14, 0.11, -0.11, 0.05, -0.05]}, "with_spin_orbit": {"sizes_of_spin_moments_μB": {"Ir": 0.62}}, "without_it_on_the_same_k_points": {"sizes_of_spin_moments_μB": {"Ir": 0.71}}, "list_of_orders": [{"order": "the ground state's order (spins opposed in 2/3 of the Ir–Ir pairs at 5.03 Å and all at 5.41 Å)", "energy_meV_per_magnetic_atom": -15.3}, {"order": "spins opposed in 2/3 of the Ir–Ir pairs at 5.03 Å and half at 5.41 Å", "energy_meV_per_magnetic_atom": -12.0}, {"order": "spins opposed in 2/3 of the Ir–Ir pairs at 5.03 Å and none at 5.41 Å", "energy_meV_per_magnetic_atom": -8.9}, {"order": "spins opposed in none of the Ir–Ir pairs at 5.03 Å and all at 5.41 Å", "energy_meV_per_magnetic_atom": -1.2}, {"order": "parallel spins", "energy_meV_per_magnetic_atom": 0}]}, "ground_state": {"method": "r²SCAN", "program": "Our DFT code, and our DFT code for spin–orbit coupling, in r²SCAN's locally collinear form", "energy_above_hull_meV_per_atom": 65}, "repeats": [{"of": "relaxation and ground state", "report": ["VASP relaxed SrAlIrO₆ again in r²SCAN, from our DFT code's structure but with its own starting spins, with VASP's own PAW files and energies of the elements. Our DFT code's values are in brackets.", "It has space group P312, with a = 5.032 Å (5.034 Å), c = 5.406 Å (5.405 Å), and no atom shifted by more than 0.002 Å within the cell.", "Formation energy: −1.962 eV per atom (−1.949).", "Volume: 13.17 Å³ per atom (13.18).", "Gap: 0.00 eV (0.00).", "Net moment: 0.00 μB per formula unit (0.00).", "Largest site moment: 0.72 μB (0.70).", "Magnetism: undecided, since the states that were compared may fill their orbitals differently. The results here are for the one that ends lowest, which is antiferromagnetic, with no net moment. Spins are opposed in 2/3 of the Ir–Ir pairs at 5.03 Å and in all at 5.41 Å. The spins form alternating (101) layers, 3.4 Å apart. The moments within atomic spheres, whose radii are about 0.4 of each atom's shortest bond and so grow with it, are Ir ±0.72; O ±0.15, ±0.11 and ±0.05 μB.", "This is the lowest state found from ten collinear starts. On the structure relaxed from parallel spins, rougher runs with fewer k-points give the states these energies in meV per Ir, by the share of Ir–Ir pairs that are opposed: this order (2/3 at 5.03 Å and all at 5.40 Å), −22; 2/3 at 5.03 Å and half at 5.40 Å, −21; 2/3 at 5.03 Å and none at 5.40 Å, −20; none at 5.03 Å and all at 5.40 Å, −1.4; parallel, 0. With each relaxed and with the full k-points, this state lies 21 meV per Ir below parallel spins. The list leaves out the state without moments, which lies at +143.", "This order drops a symmetry axis through the Ir ions, whose partly filled d level can then take a filling of its orbitals that parallel spins may have missed. So its difference from parallel spins may not be a coupling of the spins and isn't counted as one, and the order is in doubt.", "This order strains the crystal by up to 0.6% and shifts atoms by up to 0.02 Å, which is averaged out in the structure above."], "run_times": {"this_calculation": ["VASP, r²SCAN single point, 10 runs (light settings): from 2.0 min (9 atoms, 150 k-points) to 12 min (18 atoms, 75 k-points, spin-polarised) on 4 vCPUs, summing to 51 min.", "VASP, r²SCAN single point, 10 runs (spin-polarised): from 7.1 min (9 atoms, 8×8×8 k-mesh) to 33 min (36 atoms, 48 k-points, light settings) on 16 vCPUs, summing to 3.1 h.", "The learned potential PET-OMat, finite-difference Hessian to precondition DFT's relaxation, 5 runs: from 7 s (9 atoms) to 14 s (18 atoms) on 4 vCPUs, summing to 54 s.", "VASP, r²SCAN relaxation, 5 runs (spin-polarised): from 5.5 min (9 atoms, 6×6×6 k-mesh, 2 steps) to 26 min (18 atoms, 96 k-points, 3 steps) on 16 vCPUs, summing to 64 min.", "VASP, r²SCAN single point with band energies (18 atoms, 245 k-points, bands at 178 k-points, spin-polarised): 29 min on 32 vCPUs (AMD EPYC).", "Together these used 86 vCPU-hours."]}}], "notes_on_the_results": {"notes": ["By their coarse meshes of k-points, the list's energies can be several meV off.", "Spins are opposed in 2/3 of the Ir–Ir pairs at 5.03 Å and in all at 5.41 Å. The spins form alternating (101) layers, 3.4 Å apart.", "This is the lowest state found from ten collinear starts. The list's distances and energies, per Ir, are from rougher runs with fewer k-points, on the structure relaxed from parallel spins. With the two compared states relaxed and with the full k-points, this state lies 19.9 meV per Ir below parallel spins. The list leaves out further states, from −6.5 up.", "In its magnetic order, a distortion strains the crystal by up to 0.7% and shifts atoms by up to 0.02 Å, which is averaged out in the structure that is given.", "The spins' common axis was held where it started, and another may be lower in energy.", "With spin–orbit coupling, Ir's spin density can point many ways within each atom, and r²SCAN has no unique form for that. The run with it takes the locally collinear form, which follows the spin's direction at each point. The gap and Ir's spin can depend strongly on that choice, and on the code. The projected form, which is our DFT code's default and takes only the spin along one axis, tends to give narrower gaps, and the multicollinear form wider ones. None is known to be the most accurate.", "The integral of the spin density's size, whatever its direction, is 1.70 μB per formula unit with the coupling and 1.85 without it."]}}